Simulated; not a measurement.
{"fragment": "TaCp(CO)4", "formula": "TaC9H5O4", "abbreviations": {"Cp": "cyclopentadienyl, C5H5"}, "face": "TaSi₂(10-12)", "about": "Part of a network of reactions for the thermal atomic layer deposition of TaSi2 on itself. The slab was cut from the crystal at rev-vdW-DF2's lattice (a = 4.800, c = 6.586 Å), and is 7.6 Å thick, with its lowest 52% of atoms held and Si outermost. In rev-vdW-DF2 it had the lowest surface energy of 24 endings of 6 low-index faces that aren't polar, each in its smallest cell, at chemical potentials midway between those of the film's equilibria with its two neighbouring solids. In rev-vdW-DF2's tests of this slab with Cl, CO and an adatom, a finer k-mesh than the energies' moved an energy of adsorption by up to 0.009 eV (0.6%), a wider cell (where the site was the same) by 0.01 eV (0.7%), and more held layers by 0.06 eV (3.8%), where the percentages are of those energies' mean size.", "method": "Plane-wave PAW DFT. rev-vdW-DF2 made the structures and vibrations, from starts that learned potentials proposed, and r²SCAN+rVV10, optB88-vdW and RPBE are single points on those structures. optB88-vdW is close kin to rev-vdW-DF2, so their agreement shows little, and RPBE has no dispersion, so it binds large fragments too weakly. A star marks what is adsorbed. Each fragment is alone in its cell on a clean face, where a film that grows is crowded and rough. Energies are electronic, with no zero-point energy unless they say so. The slab is Ta36Si80, with its lowest 60 atoms held, in a cell of 2.04 nm² by 25 Å, with a dipole correction. Its k-mesh is 2×2 shifted for structures and 2×2 shifted for energies, which are extrapolated from a Gaussian smearing of 0.2 eV. Each energy had a search for lower electronic states. rev-vdW-DF2's also tested for a magnet, and the other methods have spin only where it found one. Free molecules and solids were relaxed in rev-vdW-DF2 too, in cells and meshes of their own, and each method has one cutoff for them and the slab. Atoms count as bonded within 1.22 times the sum of their covalent radii plus 0.1 Å, and hollows of different stacking aren't told apart. Wavenumbers are with the slab held still, so by the reduced mass the stretch of a bond to one of its atoms is too low, by up to about half where that atom is much the lighter.", "search": "The learned potential PET-MAD relaxed 112 starts, which were made by bringing the free molecule down onto the face, and as that could put its centre on the slab, 72 more that were docked. It then tried 96 changes to the lowest. Another learned potential relaxed 144 more starts. DFT relaxed 4 of the proposed structures.", "known_errors": ["Against 9 binding energies of H, O and small molecules on Ru, Rh and Ir, derived from measurements, the mean absolute error was 0.33 eV (29% of the mean size) in rev-vdW-DF2, 0.49 (43%) in r²SCAN+rVV10, 0.33 (29%) in optB88-vdW and 0.29 (25%) in RPBE. In rev-vdW-DF2, all of them were too strong. RPBE's error is mostly that of NH₃ and two alkanes, which it binds too weakly or not at all. In rev-vdW-DF2, 7 differences between them of over 0.2 eV (0.61 on average) were 25% off, and 100% had the right sign. So rev-vdW-DF2 missed our pass mark (0.2 eV and 25%, with differences under 50% off and 85% right in sign). Trends between faces are barely tested. No measured case had a halogen, a precursor or a large ligand, or was on Mo or a compound.", "In all 26 whole reactions that were checked against tabulated enthalpies (of metal halides, carbonyls and RuO₄), all four methods put the way from the gaseous precursor to the film too far uphill, by a mean 1.6 to 1.9 eV a molecule (47% to 57% of the mean size). Their spread doesn't show this error, and how it's shared among the steps is unknown.", "A random 75 early fragments were searched again, about three times as hard and from another seed. In rev-vdW-DF2 that found a state over 0.1 eV lower (3% of a mean formation energy) in 6 of them, by at most 0.8 eV. The larger ones among them had had about 50 to 65 starts on PET-MAD, where later ones have 112."], "adsorption_energy_eV": {"reaction": "TaCp(CO)4(g) → TaCp(CO)4*", "rev-vdW-DF2": -1.18, "r²SCAN+rVV10": -1.39, "optB88-vdW": -1.2, "RPBE": 1.15, "range": "2.54 eV, 207% of their mean size (0.21 eV without RPBE)", "signs": "differ, but only by RPBE's"}, "formation_energy_eV": {"reaction": "Ta(solid) + 9 CH4(g) + 4 H2O(g) → TaCp(CO)4* + 19.5 H2(g)", "rev-vdW-DF2": 11.79, "r²SCAN+rVV10": 13.43, "optB88-vdW": 11.31, "RPBE": 15.15, "range": "3.84 eV, 30% of their mean size (2.12 eV without RPBE)", "signs": "agree"}, "desorption": {"about": "Whole, by detailed balance with an ideal gas, assuming that every collision sticks with no barrier, on 15 sites a nm². It may react sooner. The adsorbate's atoms vibrate harmonically on a rigid slab, with imaginary modes and those under 50 cm⁻¹ raised to that, which understates the entropy of what is loosely bound.", "°C": [200, 300, 400], "rev-vdW-DF2_zero_point_change_on_adsorbing_eV": -0.04, "free_energy_of_adsorption_at_10_Pa_eV": {"rev-vdW-DF2": [0.37, 0.69, 1.01], "r²SCAN+rVV10": [0.16, 0.49, 0.81], "optB88-vdW": [0.35, 0.67, 0.99]}, "log10_rate_constant_per_s": {"rev-vdW-DF2": [7.5, 9.6, 11.1], "r²SCAN+rVV10": [5.4, 7.9, 9.6], "optB88-vdW": [7.3, 9.5, 11.0], "range": [2.1, 1.7, 1.5]}, "unbound_at_this_structure_or_too_weakly_bound_for_a_rate_in": ["RPBE"]}, "in_rev-vdW-DF2": {"bonded": "Ta to 2 Si and 1 Ta; C to 1 Si; C to 1 Si and 2 Ta; O to 1 Ta", "bonds_to_the_slab_Å": {"Ta1–Si(s)": [2.84, 2.87], "Ta1–Ta(s)": [3.36], "C12–Si(s)": [2.03], "C18–Si(s)": [1.97], "C18–Ta(s)": [2.23, 2.58], "O19–Ta(s)": [1.99]}, "own_bonds_Å": {"Ta1–C2": 2.4, "Ta1–C4": 2.4, "C2–C4": 1.43, "Ta1–C6": 2.43, "C4–C6": 1.43, "Ta1–C8": 2.47, "C6–C8": 1.42, "Ta1–C10": 2.44, "C2–C10": 1.42, "C8–C10": 1.42, "Ta1–C12": 2.54, "C12–O13": 1.2, "Ta1–C14": 2.08, "C14–O15": 1.15, "Ta1–C16": 2.1, "C16–O17": 1.16, "Ta1–C18": 2.44, "C18–O19": 1.38}, "bader_charge_e": -1.56, "bader_charges_e": {"Ta1": 1.71, "C2": -0.12, "C4": -0.14, "C6": -0.13, "C8": -0.14, "C10": -0.13, "C12": 0.33, "O13": -1.1, "C14": 0.89, "O15": -1.09, "C16": 0.77, "O17": -1.11, "C18": -0.67, "O19": -1.06}, "work_function_eV": {"clean": 4.95, "with_it": 4.42}, "d_band_centre_of_the_bonded_atoms_when_clean_eV": 0.59, "largest_move_of_a_slab_atom_Å": 1.08, "wavenumbers_cm-1": "36 51 60 92 92 98 107 110 119 139 150 192 225 255 265 296 315 319 359 371 372 391 402 421 439 478 491 500 534 590 595 821 824 826 845 846 914 916 952 998 1003 1045 1058 1114 1241 1354 1356 1411 1414 1670 1921 1999 3115 3134 3137 3147 3161", "poses_and_their_eV_above_it_on_the_structures_mesh": [["Ta to 2 Si and 1 Ta; C to 1 Si; C to 1 Si and 2 Ta; O to 1 Ta", 0.0], ["Ta to 2 Si and 1 Ta; C to 1 Si; C to 1 Si and 1 Ta; O to 1 Si and 1 Ta", 0.14], ["Ta to 1 Si and 1 Ta; C to 1 Si and 1 Ta; O to 1 Si and 1 Ta", 0.22]], "structure_Å": "Ta1 0.00 0.00 1.67; C2 0.66 1.06 3.72; H3 1.52 0.69 4.26; C4 -0.69 0.63 3.88; H5 -1.05 -0.11 4.59; C6 -1.50 1.39 2.98; H7 -2.58 1.33 2.86; C8 -0.65 2.30 2.28; H9 -0.98 3.04 1.56; C10 0.68 2.09 2.74; H11 1.56 2.63 2.40; C12 2.52 0.19 1.40; O13 3.20 0.29 2.38; C14 0.91 -1.51 2.79; O15 1.36 -2.31 3.48; C16 -1.60 -1.27 2.17; O17 -2.42 -1.91 2.68; C18 0.49 -1.94 0.29; O19 1.72 -2.49 0.59; Ta(s) -0.41 -0.99 -1.52; Si(s) 0.50 1.57 -0.64; Si(s) -2.34 0.20 0.02; Si(s) 3.43 0.42 -0.39; Ta(s) 2.61 -2.16 -1.16; Si(s) -0.81 -3.38 -0.08"}, "notes_on_the_results": {"doubts": ["It moves an atom of the slab by 1.08 Å, so it doesn't simply lie on the face as that was cut."]}, "run_times": ["a search for a fragment's poses with the learned potential PET-MAD (135 atoms): 3,006 s on 16 vCPUs (Intel Xeon).", "relaxations with a learned potential, and not DFT (135 atoms): 38 s on one shared H100.", "rev-vdW-DF2 relaxation of a slab, 5 runs (116 to 135 atoms): 125 to 1,253 s each on 16 vCPUs (AMD EPYC, Intel Xeon).", "rev-vdW-DF2 single point on a slab, with a search for lower electronic states, 3 runs (116 to 135 atoms): 76 to 375 s each on 16 vCPUs (AMD EPYC).", "r²SCAN+rVV10 single point on a slab, with a search for lower electronic states, 2 runs (116 to 135 atoms): 307 to 498 s each on 16 vCPUs (AMD EPYC, Intel Xeon).", "optB88-vdW single point on a slab, with a search for lower electronic states, 2 runs (116 to 135 atoms): 67 to 75 s each on 16 vCPUs (AMD EPYC).", "RPBE single point on a slab, with a search for lower electronic states, 2 runs (116 to 135 atoms): 66 to 106 s each on 16 vCPUs (AMD EPYC, Intel Xeon).", "rev-vdW-DF2 force constants of an adsorbate by finite differences in the DFT code, 4 runs (135 atoms): 1,080 to 1,783 s each on 16 vCPUs (AMD EPYC)."]}